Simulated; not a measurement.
{"film": "amorphous Ta₂O₅", "gas": "HBr", "bond": "Ta–O", "reaction": "Ta–O + HBr → Ta–Br + H–O", "method": "Plane-wave PAW DFT in VASP 6.6.1, at Γ, in fixed periodic cells with one molecule and no spin. The learned potential PET-MAD, with D3(BJ), proposed paths from each bond's roomiest sides, chose the bonds that DFT repeats, and chose the optimiser's steps. r²SCAN+rVV10 converged every minimum and saddle on its own forces at 400 eV, and relaxed down both sides of each saddle. Vibrations, and the energies that an outcome or a doubt quotes, are also at those settings. The other energies are single points at those structures, at 600 eV and with harder PAW datasets for most non-metals, in r²SCAN+rVV10, r²SCAN, rev-vdW-DF2 and PBE0-D3(BJ), of which the last three may prefer other structures. The top and the products were also tried as a triplet and with opposed spins, in r²SCAN+rVV10.", "cells": "The film is modelled by 6 periodic cells, with no surface, which were chosen from 8 for a low energy and a wide gap. First the learned potential PET-MAD-S 1.6 quenched them from the melt at a median of about 70 K/ps, with springs to keep hot anions from pairing. r²SCAN, in an earlier build of our DFT code, then aged each by keeping whichever of over 100 local disturbances lowered it, and r²SCAN+rVV10 relaxed it to zero stress. This record uses 3 of them, with their atoms relaxed again in VASP.", "atoms_in_a_cell": {"O": 75, "Ta": 30}, "check_against_measurements": "These reactions missed our check against the literature, which is thin, and covers only H₂O and H₂ at Si–O, Ge–O, Si–Si and Si–N. With zero-point energies, r²SCAN+rVV10's lowest energies of reaction were 0.5 to 1.6 eV under four measured enthalpies, in silica, a sodium silicate and amorphous silicon, with one sign right. That mean error of 1.1 eV, or 530% of their size, misses both our first mark of 35% and the looser 0.3 eV that replaced it. Looking afterwards, we found each measured value between our lowest and typical ones, so these quickly made cells' most strained bonds are probably weaker than those that such measurements see. Only two of three measured orders were right, as H₂ came out harder to free from silicon than from its nitride. Two barriers met their mark of 25% on average, which says little: H₂'s release from silicon was 36% too high, and SiO₂'s typical barrier for H₂O matched a value that a model only extrapolates from the growth of cracks.", "known_errors": "In 14 such reactions of small molecules, all four functionals put the top too low against CCSD(T), by 0.16 to 0.23 eV on average (12 to 18%). So their agreement doesn't bound the error, and a rate may be 10³ to 10⁴ times too high at 25 °C, though tunnelling would raise the true one. Their energies of reaction were 0.03 to 0.05 eV off (4 to 8%). At 26 bonds in films, none of them a sulphide or selenide, our second DFT code agreed in r²SCAN+rVV10 to about 0.01 eV (1 to 2%). So did a 2×2×2 mesh, but for In₂O₃ and silicon's Si–Si, where it was 0.05 to 0.08 eV higher (3 to 13%). The search can miss the molecule's lowest pose near a bond, which leaves a barrier too low. The rest is by the learned potential. In a cell twice as wide, tops moved by 0.05 eV on average (3%) and products by 0.08 eV (13%), mostly down. The choice of random bonds leaves a typical value unsure by about 0.2 eV (11% of a top, and 27% of an energy of reaction), and a lowest value depends on these cells' few most strained bonds. The search is less sure in a film with a metal. In three of six such cases, twice the effort found a top or products 0.3 to 0.4 eV lower (about half the lowest values' mean size). It moved medians by up to 0.4 eV (45% of their mean size) for H₂O, and by up to 1.9 eV (160%) for HBr in Al₂O₃, so a large molecule's typical values in a dense film mean little.", "definitions": "The molecule H–Y splits across one of the film's bonds M–X, to give M–Y and X–H. Here M is Ta, X is O, and Y is the molecule's Br. At a metal, Y usually ends among several cations, of which M is only one and needn't be the nearest, so a film's different bonds can give much the same products. Energies over the free gas include the strain of making room in a cell of fixed volume, which a surface would spare, and which can outweigh the bonds' own energies in a dense film or for a large molecule. The molecule reacts alone, inside the film. A second molecule, a surface, a charge or a radical can lower the barrier greatly. Other reactions, as where H goes to an atom that isn't bonded to M, weren't searched, and may be easier or end lower. These products too may lie lower once they have moved further apart. The top is the path's highest saddle, and the barrier counts from the lowest minimum found before it, which is usually the intact molecule near the bond or bound to M. Its way through the film to that minimum isn't included, and may be the slower step. The potential also proposed other forms of the molecule and of the products near the path's two ends, and the ways between those and the path weren't followed. The energy of reaction is that of the products' lowest form found. Where the film relaxed lower once the gas was taken away, energies count from that. Rates are for one bond, by harmonic transition-state theory, with no tunnelling or back reaction. Only the molecule, M, X and X's own H vibrate, none more softly than 60 cm⁻¹. A prefactor goes with the barrier as given, and so holds the zero-point term. The rate at 1 bar is the rate once there times the chance that a molecule is there, in equilibrium with an ideal gas, and free energies have each gas at 1 bar. The film needn't last at these temperatures.", "search": "The cells have 522 such bonds. The potential searched 24 at random, and 24 more whose tops or products were their cell's lowest in a quicker look at the rest. At the random ones it found products that didn't last at 8, the molecule falling apart once it was put there at 5, the molecule splitting at another bond first at 4, a saddle at 4 and no path at 3. Those counts aren't DFT's.", "summary_eV": {"the lowest top over the free gas": {"r²SCAN+rVV10": 0.6, "r²SCAN": 1.04, "rev-vdW-DF2": 0.74, "PBE0-D3(BJ)": 0.62, "note": "Of the 6 bonds studied, the molecule splits at another bond first at 3 and falls apart with no barrier once it's put there at 1. The lowest start with no barrier lies about 2.7 eV over the free gas, in r²SCAN+rVV10. By the potential, the molecule splits at another bond first at 4 of 24 random bonds, so it may have easier ways to react. M and X stay bonded."}, "the barrier at the bond with the lowest top": {"r²SCAN+rVV10": 0.23, "r²SCAN": 0.23, "rev-vdW-DF2": 0.23, "PBE0-D3(BJ)": 0.25, "note": "Of the 6 bonds studied, the molecule splits at another bond first at 3 and falls apart with no barrier once it's put there at 1. By the potential, the molecule splits at another bond first at 4 of 24 random bonds, so it may have easier ways to react. M and X stay bonded."}, "the lowest energy of reaction": {"r²SCAN+rVV10": -0.42, "r²SCAN": 0.02, "rev-vdW-DF2": -0.19, "PBE0-D3(BJ)": -0.47, "note": "M and X stay bonded."}, "a typical top over the free gas": {"note": "Of the 3 typical bonds studied, the molecule splits at another bond first at 2 and falls apart with no barrier once it's put there at 1."}, "a typical barrier": {"note": "None is given at a metal, where it would mostly measure dragging a bound molecule from another cation to a crowded bond."}, "a typical energy of reaction": {"r²SCAN+rVV10": 1.67, "r²SCAN": 2.14, "rev-vdW-DF2": 1.73, "PBE0-D3(BJ)": 1.68, "note": "It's over 3 bonds. The potential found a path of this reaction's own at only 9 of 24 random bonds. M and X stay bonded at 3 of them. A doubt at one of them: With the gas taken from the path's start, the film relaxes to a form 1.04 eV over its first, so energies over the bare film may be too high by as much."}}, "methods_agree_on": {"the sign of the lowest energy of reaction": false, "the sign of a typical energy of reaction": true, "the order of the bonds' tops": true, "the order of their energies of reaction": true}, "bonds": [{"cell": 1, "atoms_M_and_X": [87, 46], "chosen_for": "a low top", "outcome": "The path has one saddle. M and X stay bonded in the products.", "over_the_free_gas_and_the_bare_film_eV": {"before the top": {"r²SCAN+rVV10": 0.3, "r²SCAN": 0.76, "rev-vdW-DF2": 0.39, "PBE0-D3(BJ)": 0.32}, "top": {"r²SCAN+rVV10": 0.6, "r²SCAN": 1.06, "rev-vdW-DF2": 0.72, "PBE0-D3(BJ)": 0.66}, "products": {"r²SCAN+rVV10": 0.36, "r²SCAN": 0.82, "rev-vdW-DF2": 0.51, "PBE0-D3(BJ)": 0.37}}, "barrier_eV": {"r²SCAN+rVV10": 0.31, "r²SCAN": 0.3, "rev-vdW-DF2": 0.32, "PBE0-D3(BJ)": 0.34}, "r²SCAN+rVV10": {"zero-point_energies_to_add_eV": {"before the top": 0.07, "top": 0.02, "products": 0.15}, "top's_imaginary_wavenumber_with_the_rest_of_the_film_held_per_cm": 120, "bare_film": {"M's_neighbours_Å": "O 1.85, O 1.86, O 1.97, O 1.99, O 2.01", "X's_neighbours_Å": "Ta 2.01, Ta 2.04, Ta 2.11", "angles_at_X_from_M_degrees": [100, 141], "distances_Å": {"M–X": 2.01}, "Bader_charges": {"M": 2.91, "X": -1.26}, "gap_at_Γ_eV": {"r²SCAN+rVV10": 3.7, "PBE0-D3(BJ)": 5.52}}, "before the top": {"distances_Å": {"M–X": 2.02, "M–Y": 3.01, "Y–H": 1.45, "X–H": 2.39}, "Bader_charges": {"M": 2.91, "X": -1.27, "Y": -0.15, "H": 0.22}, "Y's_neighbours_Å": "H 1.45, Ta 3.01", "gap_at_Γ_eV": {"r²SCAN+rVV10": 3.26, "PBE0-D3(BJ)": 4.92}}, "top": {"distances_Å": {"M–X": 2.11, "M–Y": 3.03, "Y–H": 1.52, "X–H": 1.38}, "Bader_charges": {"M": 2.9, "X": -1.28, "Y": -0.34, "H": 0.35}, "gap_at_Γ_eV": {"r²SCAN+rVV10": 3.09, "PBE0-D3(BJ)": 4.72}}, "products": {"distances_Å": {"M–X": 2.24, "M–Y": 2.65, "Y–H": 1.94, "X–H": 1.01}, "Bader_charges": {"M": 2.87, "X": -1.33, "Y": -0.52, "H": 0.62}, "Y's_neighbours_Å": "Ta 2.65", "gap_at_Γ_eV": {"r²SCAN+rVV10": 2.92, "PBE0-D3(BJ)": 4.51}}, "atoms_about_M_at_the_top_Å": "Ta(M) 0.00 0.00 0.00; O -0.87 -1.11 -1.22; O 0.56 1.41 -1.08; O -1.34 0.95 1.06; O 0.24 -1.14 1.58; O(X) 1.71 -1.19 -0.38; H(H) 2.53 -0.24 0.20; Br(Y) 2.64 0.97 1.11; Ta 1.50 -2.54 1.29; O -0.14 -3.40 0.10; O 1.19 -2.93 -2.19; Ta 2.88 -2.03 -1.82; O 2.36 -0.85 -3.20; O 3.08 -3.15 0.20; O 4.35 -0.92 -1.36; O 3.25 2.31 3.58; O 3.98 3.47 0.98", "rates": {"25 °C": {"log10_prefactor_per_s": 13.4, "log10_rate_once_there_per_s": 8.2, "log10_rate_at_1_bar_per_s": -5.6, "its_range_over_the_methods": [-13.4, -5.6], "free_energy_of_reaction_eV": 0.98}, "400 °C": {"log10_prefactor_per_s": 13.0, "log10_rate_once_there_per_s": 10.7, "log10_rate_at_1_bar_per_s": 0.3, "its_range_over_the_methods": [-3.2, 0.3], "free_energy_of_reaction_eV": 1.59}, "900 °C": {"log10_prefactor_per_s": 12.9, "log10_rate_once_there_per_s": 11.6, "log10_rate_at_1_bar_per_s": 2.5, "its_range_over_the_methods": [0.5, 2.5], "free_energy_of_reaction_eV": 2.38}}}}, {"cell": 1, "atoms_M_and_X": [88, 1], "chosen_for": "being typical", "outcome": "By DFT, the molecule splits at another bond first, so only these products are given, as DFT relaxed them from the potential's. M and X stay bonded in the products.", "over_the_free_gas_and_the_bare_film_eV": {"products": {"r²SCAN+rVV10": 1.22, "r²SCAN": 1.68, "rev-vdW-DF2": 1.33, "PBE0-D3(BJ)": 1.18}}, "r²SCAN+rVV10": {"zero-point_energies_to_add_eV": {"products": 0.17}, "bare_film": {"M's_neighbours_Å": "O 1.81, O 1.87, O 1.88, O 2.04, O 2.14", "X's_neighbours_Å": "Ta 1.81, Ta 2.05", "angles_at_X_from_M_degrees": [141], "distances_Å": {"M–X": 1.81}, "Bader_charges": {"M": 2.9, "X": -1.14}, "gap_at_Γ_eV": {"r²SCAN+rVV10": 3.7, "PBE0-D3(BJ)": 5.52}}, "products": {"distances_Å": {"M–X": 2.05, "M–Y": 2.64, "Y–H": 2.42, "X–H": 0.98}, "Bader_charges": {"M": 2.83, "X": -1.3, "Y": -0.52, "H": 0.66}, "Y's_neighbours_Å": "Ta 2.57, Ta 2.64", "other_bonds_changed": {"made": {"O–Ta": 3, "Ta–Br(Y)": 1}, "parted": {"O–Ta": 2}}, "gap_at_Γ_eV": {"r²SCAN+rVV10": 3.7, "PBE0-D3(BJ)": 5.41}}, "atoms_about_M_in_the_products_Å": "Ta(M) 0.00 0.00 0.00; O -1.42 -0.30 1.12; O 0.93 -0.38 1.63; O -0.14 1.91 -0.12; O(X) -1.13 -0.61 -1.60; O 1.94 0.82 -0.64; H(H) -1.14 -1.58 -1.72; Br(Y) 1.06 -2.22 -0.95; O -1.70 1.65 -2.72; O -3.55 0.66 -0.94; Ta -2.91 0.12 -2.59; Ta 0.69 -3.76 1.08; O 2.30 -2.96 1.68; O 3.46 -1.28 -1.87; O -1.24 -3.16 -2.82; O -3.58 -1.73 -2.12; O -2.19 -0.86 -4.20; Ta -0.94 -2.17 -4.53", "rates": {"25 °C": {"free_energy_of_reaction_eV": 1.87}, "400 °C": {"free_energy_of_reaction_eV": 2.5}, "900 °C": {"free_energy_of_reaction_eV": 3.31}}}}, {"cell": 2, "atoms_M_and_X": [98, 75], "chosen_for": "being typical", "outcome": "By DFT, the molecule splits at another bond first, so only these products are given, as DFT relaxed them from the potential's. M and X stay bonded in the products.", "over_the_free_gas_and_the_bare_film_eV": {"products": {"r²SCAN+rVV10": 2.23, "r²SCAN": 2.75, "rev-vdW-DF2": 2.12, "PBE0-D3(BJ)": 2.31}}, "r²SCAN+rVV10": {"zero-point_energies_to_add_eV": {"products": 0.18}, "bare_film": {"M's_neighbours_Å": "O 1.84, O 1.90, O 1.95, O 2.04, O 2.07, O 2.20", "X's_neighbours_Å": "Ta 1.90, Ta 2.09, Ta 2.56", "angles_at_X_from_M_degrees": [125, 140], "distances_Å": {"M–X": 1.9}, "Bader_charges": {"M": 2.97, "X": -1.21}, "gap_at_Γ_eV": {"r²SCAN+rVV10": 3.69, "PBE0-D3(BJ)": 5.52}}, "products": {"distances_Å": {"M–X": 2.11, "M–Y": 2.58, "Y–H": 5.12, "X–H": 0.98}, "Bader_charges": {"M": 2.9, "X": -1.29, "Y": -0.49, "H": 0.67}, "Y's_neighbours_Å": "Ta 2.58, Ta 2.68, Ta 3.06, Ta 3.25", "other_bonds_changed": {"made": {"O–Ta": 8, "O–Ta(M)": 1, "Ta–Br(Y)": 2}, "parted": {"O–Ta": 6}}, "gap_at_Γ_eV": {"r²SCAN+rVV10": 3.35, "PBE0-D3(BJ)": 5.09}}, "atoms_about_M_in_the_products_Å": "Ta(M) 0.00 0.00 0.00; O 0.99 1.52 -0.72; O 0.66 0.82 1.72; O 0.24 -0.74 -1.87; O -1.36 -0.33 1.52; O(X) -1.50 1.39 -0.53; O 2.11 -0.71 -0.25; O -1.87 -1.23 -0.70; Br(Y) 0.35 -2.39 0.90; H(H) -1.10 2.14 -1.01; Ta -2.31 -2.23 1.09; Ta -3.07 0.29 -1.63; O -3.69 0.38 0.31; O -2.26 2.03 2.19; O -2.52 1.65 -2.99; Ta -3.47 2.44 0.77; O -1.95 -4.22 0.65; O -3.90 2.36 -1.17; O -2.42 4.13 0.39; O 1.44 -4.86 -0.31; O 0.60 -4.68 2.09", "rates": {"25 °C": {"free_energy_of_reaction_eV": 2.88}, "400 °C": {"free_energy_of_reaction_eV": 3.51}, "900 °C": {"free_energy_of_reaction_eV": 4.32}}}}, {"cell": 3, "atoms_M_and_X": [86, 1], "chosen_for": "a low top and low products", "outcome": "The path has one saddle. M and X stay bonded in the products.", "over_the_free_gas_and_the_bare_film_eV": {"before the top": {"r²SCAN+rVV10": 0.37, "r²SCAN": 0.81, "rev-vdW-DF2": 0.51, "PBE0-D3(BJ)": 0.38}, "top": {"r²SCAN+rVV10": 0.6, "r²SCAN": 1.04, "rev-vdW-DF2": 0.74, "PBE0-D3(BJ)": 0.62}, "products": {"r²SCAN+rVV10": -0.42, "r²SCAN": 0.02, "rev-vdW-DF2": -0.19, "PBE0-D3(BJ)": -0.47}}, "barrier_eV": {"r²SCAN+rVV10": 0.23, "r²SCAN": 0.23, "rev-vdW-DF2": 0.23, "PBE0-D3(BJ)": 0.25}, "r²SCAN+rVV10": {"zero-point_energies_to_add_eV": {"before the top": 0.07, "top": 0.02, "products": 0.16}, "top's_imaginary_wavenumber_with_the_rest_of_the_film_held_per_cm": 232, "bare_film": {"M's_neighbours_Å": "O 1.83, O 1.89, O 1.90, O 1.97, O 2.06", "X's_neighbours_Å": "Ta 1.90, Ta 1.94", "angles_at_X_from_M_degrees": [147], "distances_Å": {"M–X": 1.9}, "Bader_charges": {"M": 2.93, "X": -1.17}, "gap_at_Γ_eV": {"r²SCAN+rVV10": 3.66, "PBE0-D3(BJ)": 5.48}}, "before the top": {"distances_Å": {"M–X": 1.9, "M–Y": 3.07, "Y–H": 1.43, "X–H": 2.76}, "Bader_charges": {"M": 2.92, "X": -1.18, "Y": -0.1, "H": 0.15}, "Y's_neighbours_Å": "H 1.43, Ta 3.07", "gap_at_Γ_eV": {"r²SCAN+rVV10": 3.64, "PBE0-D3(BJ)": 5.37}}, "top": {"distances_Å": {"M–X": 1.96, "M–Y": 3.2, "Y–H": 1.53, "X–H": 1.48}, "Bader_charges": {"M": 2.92, "X": -1.2, "Y": -0.35, "H": 0.33}, "gap_at_Γ_eV": {"r²SCAN+rVV10": 3.27, "PBE0-D3(BJ)": 4.91}}, "products": {"distances_Å": {"M–X": 2.14, "M–Y": 2.67, "Y–H": 3.63, "X–H": 0.98}, "Bader_charges": {"M": 2.91, "X": -1.31, "Y": -0.57, "H": 0.66}, "Y's_neighbours_Å": "Ta 2.67, Ta 2.89", "other_bonds_changed": {"made": {"Ta–Br(Y)": 1}, "parted": {"O–Ta": 1}}, "gap_at_Γ_eV": {"r²SCAN+rVV10": 3.19, "PBE0-D3(BJ)": 4.8}}, "atoms_about_M_at_the_top_Å": "Ta(M) 0.00 0.00 0.00; O 0.17 1.25 -1.30; O -1.26 0.64 1.25; O(X) 1.48 0.73 1.05; O 1.08 -1.64 -0.35; O -1.59 -0.89 -0.88; H(H) 1.06 -0.04 2.25; Br(Y) 0.42 -1.25 2.92; O 3.35 -0.30 -0.50; O -0.62 -3.24 0.98; Ta 3.44 0.65 1.24; O 3.70 -0.74 2.35; O 3.09 1.91 2.72; O 0.64 -0.30 5.62", "rates": {"25 °C": {"log10_prefactor_per_s": 13.3, "log10_rate_once_there_per_s": 9.4, "log10_rate_at_1_bar_per_s": -5.5, "its_range_over_the_methods": [-12.9, -5.5], "free_energy_of_reaction_eV": 0.2}, "400 °C": {"log10_prefactor_per_s": 12.8, "log10_rate_once_there_per_s": 11.1, "log10_rate_at_1_bar_per_s": 0.3, "its_range_over_the_methods": [-3.0, 0.3], "free_energy_of_reaction_eV": 0.81}, "900 °C": {"log10_prefactor_per_s": 12.7, "log10_rate_once_there_per_s": 11.7, "log10_rate_at_1_bar_per_s": 2.4, "its_range_over_the_methods": [0.5, 2.4], "free_energy_of_reaction_eV": 1.59}}}}, {"cell": 3, "atoms_M_and_X": [86, 9], "chosen_for": "a low top", "outcome": "By DFT, the molecule splits at another bond first, so only these products are given, as DFT relaxed them from the potential's. M and X stay bonded in the products.", "over_the_free_gas_and_the_bare_film_eV": {"products": {"r²SCAN+rVV10": 0.16, "r²SCAN": 0.61, "rev-vdW-DF2": 0.39, "PBE0-D3(BJ)": 0.17}}, "r²SCAN+rVV10": {"zero-point_energies_to_add_eV": {"products": 0.17}, "bare_film": {"M's_neighbours_Å": "O 1.83, O 1.89, O 1.90, O 1.97, O 2.06", "X's_neighbours_Å": "Ta 1.89, Ta 1.91", "angles_at_X_from_M_degrees": [160], "distances_Å": {"M–X": 1.89}, "Bader_charges": {"M": 2.93, "X": -1.16}, "gap_at_Γ_eV": {"r²SCAN+rVV10": 3.66, "PBE0-D3(BJ)": 5.48}}, "products": {"distances_Å": {"M–X": 2.07, "M–Y": 2.57, "Y–H": 3.91, "X–H": 0.98}, "Bader_charges": {"M": 2.89, "X": -1.26, "Y": -0.58, "H": 0.65}, "Y's_neighbours_Å": "Ta 2.57", "gap_at_Γ_eV": {"r²SCAN+rVV10": 3.0, "PBE0-D3(BJ)": 4.6}}, "atoms_about_M_in_the_products_Å": "Ta(M) 0.00 0.00 0.00; O -0.10 1.20 -1.44; O 1.53 1.02 0.49; O 0.97 -1.61 -0.47; O(X) -1.48 1.20 0.81; O -1.68 -0.88 -0.85; H(H) -1.75 1.83 0.11; Br(Y) 0.00 -0.78 2.45; O -0.74 -3.23 0.98; O 0.16 3.71 -0.25; Ta -2.82 1.48 2.34; O -1.92 3.16 -1.63; O -1.86 3.37 2.02; O -3.84 2.05 0.64; O -1.73 1.13 3.93", "rates": {"25 °C": {"free_energy_of_reaction_eV": 0.79}, "400 °C": {"free_energy_of_reaction_eV": 1.39}, "900 °C": {"free_energy_of_reaction_eV": 2.17}}}}, {"cell": 3, "atoms_M_and_X": [97, 62], "chosen_for": "being typical", "outcome": "The intact molecule has a shallow minimum there, from which a scan found no hump of over 0.06 eV. M and X stay bonded in the products.", "over_the_free_gas_and_the_bare_film_eV": {"before the top": {"r²SCAN+rVV10": 2.67, "r²SCAN": 3.1, "rev-vdW-DF2": 2.78, "PBE0-D3(BJ)": 2.67}, "products": {"r²SCAN+rVV10": 1.56, "r²SCAN": 1.99, "rev-vdW-DF2": 1.75, "PBE0-D3(BJ)": 1.54}}, "r²SCAN+rVV10": {"zero-point_energies_to_add_eV": {"before the top": 0.07, "products": 0.16}, "bare_film": {"M's_neighbours_Å": "O 1.86, O 1.87, O 1.90, O 1.93, O 2.07", "X's_neighbours_Å": "Ta 1.88, Ta 1.93", "angles_at_X_from_M_degrees": [135], "distances_Å": {"M–X": 1.93}, "Bader_charges": {"M": 2.91, "X": -1.18}, "gap_at_Γ_eV": {"r²SCAN+rVV10": 3.66, "PBE0-D3(BJ)": 5.48}}, "before the top": {"distances_Å": {"M–X": 1.92, "M–Y": 2.92, "Y–H": 1.43, "X–H": 2.13}, "Bader_charges": {"M": 2.9, "X": -1.2, "Y": -0.12, "H": 0.19}, "Y's_neighbours_Å": "H 1.43, Ta 2.92, Ta 3.01, Ta 3.21", "other_bonds_changed": {"made": {"O–Ta": 6, "Ta–Br(Y)": 1}, "parted": {"O–Ta": 3}}, "gap_at_Γ_eV": {"r²SCAN+rVV10": 3.51, "PBE0-D3(BJ)": 5.33}}, "products": {"distances_Å": {"M–X": 2.06, "M–Y": 2.75, "Y–H": 3.06, "X–H": 0.97}, "Bader_charges": {"M": 2.89, "X": -1.28, "Y": -0.61, "H": 0.66}, "Y's_neighbours_Å": "Ta 2.75, Ta 2.85, Ta 2.90", "other_bonds_changed": {"made": {"O–Ta": 5, "Ta–Br(Y)": 2}, "parted": {"O–Ta": 3}}, "gap_at_Γ_eV": {"r²SCAN+rVV10": 3.39, "PBE0-D3(BJ)": 5.05}}, "atoms_about_M_in_the_products_Å": "Ta(M) 0.00 0.00 0.00; O -0.71 1.29 -1.15; O 1.70 -0.52 -0.56; O -1.03 -1.32 -0.85; O(X) -0.97 0.40 1.78; O 1.13 1.58 0.70; H(H) -0.41 0.55 2.57; Br(Y) 0.47 -2.21 1.57; O -3.39 0.62 0.74; Ta -2.91 -0.13 2.41; O -2.73 -1.96 2.09; O 0.13 3.36 2.64; O -2.60 2.14 3.13; O -2.17 -0.07 4.17; Ta -1.81 -3.50 2.82; O 1.07 0.72 4.85; O -0.65 -2.80 4.16; Ta 1.24 -3.12 4.15; O -0.46 -4.81 2.28", "rates": {"25 °C": {"free_energy_of_reaction_eV": 2.18}, "400 °C": {"free_energy_of_reaction_eV": 2.78}, "900 °C": {"free_energy_of_reaction_eV": 3.55}}}, "doubts": ["Some of these results are doubtful; see the notes after them."], "notes_on_the_results": {"doubts": ["With the gas taken from the path's start, the film relaxes to a form 1.04 eV over its first, so energies over the bare film may be too high by as much."]}}], "run_times": ["r²SCAN+rVV10 relaxation of the film alone, in VASP, 3 runs (105 atoms): 464 to 549 s each on 16 vCPUs (AMD EPYC).", "a search for the reaction's paths with the learned potential PET-MAD and D3(BJ), 3 runs (107 atoms): 8,536 to 13,603 s each on 8 vCPUs (AMD EPYC).", "r²SCAN+rVV10 search for the saddle and its two sides, in VASP, with the learned potential PET-MAD choosing the steps, 6 runs (107 atoms): 1,788 to 6,255 s each on 16 vCPUs (AMD EPYC, Intel Xeon).", "r²SCAN+rVV10 relaxation of the products, in VASP, with the learned potential PET-MAD choosing the steps, 6 runs (107 atoms): 355 to 1,105 s each on 16 vCPUs (AMD EPYC, Intel Xeon).", "single points in r²SCAN+rVV10, then rev-vdW-DF2, then r²SCAN, then PBE0-D3(BJ), in VASP, 15 runs (2 to 107 atoms): 338 to 6,045 s each on 16 vCPUs (AMD EPYC, Intel Xeon).", "r²SCAN+rVV10 vibrations of the reacting atoms, by finite differences, in VASP, 17 runs (105 to 107 atoms): 922 to 2,679 s each on 16 vCPUs (AMD EPYC, Intel Xeon).", "r²SCAN+rVV10 single points with no spin, opposed spins and as a triplet, in VASP, 8 runs (107 atoms): 1,347 to 4,658 s each on 16 vCPUs (AMD EPYC, Intel Xeon).", "r²SCAN+rVV10 relaxation of the film once the gas is taken out, in VASP, with the learned potential PET-MAD choosing the steps, 6 runs (105 atoms): 555 to 1,508 s each on 16 vCPUs (AMD EPYC, Intel Xeon).", "r²SCAN+rVV10 relaxation and vibrations of the free gas, in VASP (2 atoms): 370 s on 16 vCPUs (AMD EPYC)."]}